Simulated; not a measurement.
{"property": "core-level binding energies and their shifts (XPS)", "surface": "bare W(110)", "species": "What this step leaves on the surface.", "step": "Dissociative adsorption, on bare W(110): Ru(dmbd)(CO)₃ dissociates at its bond to CO", "equation": "Ru(dmbd)(CO)₃ → Ru(dmbd)(CO)₂* + CO*", "notation": "A star marks what is bound to the surface. dmbd is 2,3-dimethylbutadiene and CO is carbonyl.", "molecules": ["Ru(dmbd)(CO)₃, tricarbonyl(2,3-dimethylbutadiene)ruthenium"], "structure_from": "r²SCAN+rVV10 in our DFT code relaxed it, after a search with a learned potential. In that functional the step's energy is -6.31 eV, where a negative one is downhill. That doesn't show that the step occurs, and the product may have lower forms.", "series": ["Core levels after a step on several surfaces: Ru(dmbd)(CO)₃ dissociates at its bond to CO, changing the surface"], "slab": "The slab was cut from the bulk crystal, with 4 atomic layers. The lowest 2 are held at the bulk's places. Here its cell has 64 W, Ru, 9 C, 10 H and 3 O in all, on 1.13 nm², which makes 0.88 of the added species per nm².", "definition": "A binding energy is the energy that takes one electron out of that atom's core shell, with the other electrons relaxed and the nuclei held, as in the main line of an X-ray photoelectron spectrum (XPS). It counts from the Fermi level. For a shift from a gas, the clean face's work function is added. A shift is this line less the other, so that a positive one is a higher binding energy. Its initial-state part is the change in the depth of the shell's Kohn–Sham level without a hole, and its final-state part is the rest, which is negative where the hole is better screened. Satellites, multiplets and vibrations are left out.", "method": "Plane-wave PAW DFT in VASP 6.6.1, in r²SCAN, RPBE and PBEsol, all on that one structure, with a cutoff of 450 eV, real-space projectors, Gaussian smearing of 0.15 eV, a Γ-centred 3×3 mesh, and the Coulomb kernel cut off across the vacuum. The PAW files are W_sv_GW, Ru, C, H and O. Each energy is the difference of two self-consistent total energies, with and without the hole (ΔSCF). The hole is spherical and has no spin, and the rest of the core is frozen. The runs have no spin. The electron goes to the Fermi level. Our own classical correction, for a charge and its mirror image with the calculated dipole, takes out the repulsion of the hole's periodic images. Charges are Bader's, from critic2, and count the hole's own. They're only a rough guide to a shift, since a hole makes its atom's basin swell, and the border between two atoms of one element moves easily. So a species' gain of Bader electrons overstates what the hole draws from the slab, most of all where its atom is bonded to the surface. A bond here is a distance within about 0.4 Å of the sum of two covalent radii.", "scale": "The calculation gives only differences, so each functional is made to match one measured line of each element, which no shift depends on: Ru 3d5/2 at 280 eV from the Fermi level in ruthenium (as given by the X-Ray Data Booklet); O 1s at 539.9 eV in H2O gas (as given by Ozaki et al., 2016); C 1s at 290.84 eV in CH4 gas (as given by Wang and Chong, 2025); W 4f7/2 at 31.4 eV from the Fermi level in tungsten (as given by the X-Ray Data Booklet).", "known_errors": "Our lab check was on faces of metals, clean and with atoms or small molecules. r²SCAN missed 19 measured shifts of the substrate's own top atoms by 0.07 eV on average, or 20% of their mean size (RPBE by 0.06 eV and PBEsol by 0.06 eV), and by 0.1 at most, and had the right sign in 15 of the 15 of 0.2 eV or more. It missed 34 binding energies by 0.20 eV on average, or 0.05% (RPBE by 0.26 eV and PBEsol by 0.27 eV), and by 0.7 at most. In a change of those from one species or surface to another it missed by 0.29 eV, or 23% of the changes' mean size. That met our own marks. It had no case like this one, with such a species on this sort of substrate, so these values' errors may be larger. A transition metal's own line in a compound is less sure: r²SCAN missed 6 measured shifts of Ti, Cr, Fe and Co between gases by 0.45 eV on average, or 18% (HSE06 by 0.30 eV). The scale of Ru is set in a metallic crystal, and carries over to other materials less well. On such scales r²SCAN's binding energies of gases were off from measurements by -0.1 to +0.1 eV for Sn, -1.2 to -0.3 eV for Ti, -1.1 to -0.3 eV for Cr, +0.3 to +0.4 eV for Fe and +0.2 to +0.9 eV for Co (at most 0.3%), and no other element was tested. A distance between such a line and another element's has that error too, and shifts between like compounds should be surer. On the molecules by which we chose the PAW files, r²SCAN's shifts differed on average from those of all-electron PySCF, whose whole core relaxes, by 0.34 eV for Ru (5%; 3 molecules; 0.07 eV in the final-state part alone), 0.03 eV for O (2%; 8 molecules; 0.05 eV in the final-state part alone), 0.05 eV for C (1%; 10 molecules; 0.03 eV in the final-state part alone) and 0.07 eV for W (1%; 4 molecules; 0.03 eV in the final-state part alone). In tests on Al, Cu or Ru, a line moved by 0.02 eV on average and 0.07 at most with the holes twice as far apart, at the same coverage (6 holes, in PBEsol); by 0.01 eV on average and 0.02 at most with a finer k-mesh (6 holes, in PBEsol); by 0.04 eV on average and 0.14 at most with a cutoff of 600 eV and exact projectors (6 holes, in r²SCAN). At the top of a tall species the holes' distance moved one by 0.11 eV. No thicker slab of a metal was tested. No shift of a surface species from a free molecule was checked against measurements, and such a one also has the error of the face's vacuum level. The lines are for this coverage, and include the field of the species in the other cells. In three PBEsol tests outside metals, a quarter of the coverage moved a line by 0.14 to 0.37 eV, or 14 to 27% of the species' change to the vacuum level. A line also depends on its structure: bonds 0.02 Å shorter moved one molecule's Hf 4f by 0.22 eV.", "not_calculated": "The lines of 2 further sorts of atom in or beside the species.", "substrate": {"about": "Its own lines are of a hole in a supercell of 64 atoms of the bulk crystal, at the slab's calculated lattice. The scales' crystals have lattices of their own, so even a pure metal's line can differ a little from the one that sets its scale.", "binding_energy_eV": {"W 4f7/2": {"r²SCAN": 31.39, "RPBE": 31.39, "PBEsol": 31.39}}, "clean_face's_work_function_eV": {"r²SCAN": 4.92, "RPBE": 4.68, "PBEsol": 4.92}, "work_function_with_the_species_in_r²SCAN_eV": 4.22}, "lines": [{"line": "Ru 3d5/2", "atom": "Ru1", "which_is": "Ru in C8H10O2Ru, bonded to 6 C, and to 2 W of the surface", "atoms_like_it_with_itself": 1, "bond_lengths_ang": {"C": [2.08, 2.11, 2.21, 2.22, 2.24, 2.25], "surface W": [2.51, 2.72]}, "height_over_the_clean_face's_outermost_heavy_atom_ang": 2.0, "binding_energy_eV": {"r²SCAN": 280.33, "RPBE": 280.29, "PBEsol": 280.23}, "shifts": [{"from": "free Ru(dmbd)(CO)3's Ru bonded to 7 C", "eV": {"r²SCAN": -2.16, "RPBE": -2.24, "PBEsol": -2.07}, "initial-state_part_in_r²SCAN_eV": 0.45, "final-state_part_in_r²SCAN_eV": -2.61}], "in_r²SCAN": {"bader_charge_without_and_with_the_hole_e": [0.32, -0.03], "species'_gain_of_bader_electrons_with_the_hole": 1.01, "correction_for_the_hole's_images_already_included_eV": 0.0}}, {"line": "O 1s", "atom": "O2", "which_is": "O in C8H10O2Ru, bonded to C, and to 2 W of the surface", "atoms_like_it_with_itself": 1, "bond_lengths_ang": {"C": [1.38], "surface W": [2.11, 2.39]}, "height_over_the_clean_face's_outermost_heavy_atom_ang": 1.8, "binding_energy_eV": {"r²SCAN": 531.15, "RPBE": 531.22, "PBEsol": 531.41}, "shifts": [{"from": "free Ru(dmbd)(CO)3's O bonded to C", "eV": {"r²SCAN": -3.09, "RPBE": -3.08, "PBEsol": -2.86}, "initial-state_part_in_r²SCAN_eV": 0.03, "final-state_part_in_r²SCAN_eV": -3.12}], "in_r²SCAN": {"bader_charge_without_and_with_the_hole_e": [-1.14, -0.76], "species'_gain_of_bader_electrons_with_the_hole": 0.8, "correction_for_the_hole's_images_already_included_eV": 0.0}}, {"line": "C 1s", "atom": "C3", "which_is": "C in CO, bonded to O, and to 3 W of the surface", "atoms_like_it_with_itself": 1, "bond_lengths_ang": {"O": [1.28], "surface W": [1.96, 2.28, 2.36]}, "height_over_the_clean_face's_outermost_heavy_atom_ang": 1.4, "binding_energy_eV": {"r²SCAN": 284.64, "RPBE": 284.65, "PBEsol": 284.88}, "shifts": [{"from": "free Ru(dmbd)(CO)3's C bonded to O and Ru", "eV": {"r²SCAN": -3.45, "RPBE": -3.36, "PBEsol": -3.2}, "initial-state_part_in_r²SCAN_eV": -0.04, "final-state_part_in_r²SCAN_eV": -3.41}], "in_r²SCAN": {"bader_charge_without_and_with_the_hole_e": [-0.04, -0.62], "species'_gain_of_bader_electrons_with_the_hole": 1.09, "correction_for_the_hole's_images_already_included_eV": 0.0}}, {"line": "O 1s", "atom": "O4", "which_is": "O in C8H10O2Ru, bonded to C, and to W of the surface", "atoms_like_it_with_itself": 1, "bond_lengths_ang": {"C": [1.33], "surface W": [2.05]}, "height_over_the_clean_face's_outermost_heavy_atom_ang": 2.1, "binding_energy_eV": {"r²SCAN": 530.66, "RPBE": 530.71, "PBEsol": 530.86}, "shifts": [{"from": "free Ru(dmbd)(CO)3's O bonded to C", "eV": {"r²SCAN": -3.59, "RPBE": -3.59, "PBEsol": -3.4}, "initial-state_part_in_r²SCAN_eV": -0.45, "final-state_part_in_r²SCAN_eV": -3.14}], "in_r²SCAN": {"bader_charge_without_and_with_the_hole_e": [-1.13, -0.75], "species'_gain_of_bader_electrons_with_the_hole": 0.84, "correction_for_the_hole's_images_already_included_eV": 0.0}}, {"line": "C 1s", "atom": "C5", "which_is": "C in C8H10O2Ru, bonded to O and Ru, and to 3 W of the surface", "atoms_like_it_with_itself": 2, "bond_lengths_ang": {"O": [1.38], "Ru": [2.11], "surface W": [2.07, 2.26, 2.33]}, "height_over_the_clean_face's_outermost_heavy_atom_ang": 1.4, "binding_energy_eV": {"r²SCAN": 284.36, "RPBE": 284.44, "PBEsol": 284.65}, "shifts": [{"from": "free Ru(dmbd)(CO)3's C bonded to O and Ru", "eV": {"r²SCAN": -3.73, "RPBE": -3.58, "PBEsol": -3.43}, "initial-state_part_in_r²SCAN_eV": -0.23, "final-state_part_in_r²SCAN_eV": -3.5}], "in_r²SCAN": {"bader_charge_without_and_with_the_hole_e": [-0.23, -0.73], "species'_gain_of_bader_electrons_with_the_hole": 1.05, "range_of_the_like_atoms'_initial-state_shifts_from_this_one_eV": [0.0, 0.14], "correction_for_the_hole's_images_already_included_eV": 0.0}}, {"line": "C 1s", "atom": "C6", "which_is": "C in C8H10O2Ru, bonded to 2 H, C and Ru", "atoms_like_it_with_itself": 2, "bond_lengths_ang": {"H": [1.08, 1.08], "C": [1.41], "Ru": [2.21]}, "height_over_the_clean_face's_outermost_heavy_atom_ang": 4.1, "doubt": "The hole draws much of an electron from the slab, although it lies over 4 Å above the surface. That state may be weak in a spectrum, whose main line would then lie higher.", "binding_energy_eV": {"r²SCAN": 283.69, "RPBE": 283.75, "PBEsol": 283.82}, "shifts": [{"from": "free Ru(dmbd)(CO)3's C bonded to 2 H, C and Ru", "eV": {"r²SCAN": -1.22, "RPBE": -1.32, "PBEsol": -1.22}, "initial-state_part_in_r²SCAN_eV": 0.78, "final-state_part_in_r²SCAN_eV": -2.0}], "in_r²SCAN": {"bader_charge_without_and_with_the_hole_e": [-0.14, -1.21], "species'_gain_of_bader_electrons_with_the_hole": 0.88, "range_of_the_like_atoms'_initial-state_shifts_from_this_one_eV": [0.0, 0.09], "correction_for_the_hole's_images_already_included_eV": -0.05}}, {"line": "C 1s", "atom": "C7", "which_is": "C in C8H10O2Ru, bonded to 3 C and Ru", "atoms_like_it_with_itself": 2, "bond_lengths_ang": {"C": [1.41, 1.44, 1.5], "Ru": [2.22]}, "height_over_the_clean_face's_outermost_heavy_atom_ang": 4.2, "doubt": "The hole draws much of an electron from the slab, although it lies over 4 Å above the surface. That state may be weak in a spectrum, whose main line would then lie higher.", "binding_energy_eV": {"r²SCAN": 284.71, "RPBE": 284.72, "PBEsol": 284.84}, "shifts": [{"from": "free Ru(dmbd)(CO)3's C bonded to 3 C and Ru", "eV": {"r²SCAN": -1.39, "RPBE": -1.49, "PBEsol": -1.39}, "initial-state_part_in_r²SCAN_eV": 0.56, "final-state_part_in_r²SCAN_eV": -1.95}], "in_r²SCAN": {"bader_charge_without_and_with_the_hole_e": [-0.13, -1.22], "species'_gain_of_bader_electrons_with_the_hole": 0.86, "correction_for_the_hole's_images_already_included_eV": -0.04}}, {"line": "C 1s", "atom": "C8", "which_is": "C in C8H10O2Ru, bonded to 3 H and C", "atoms_like_it_with_itself": 2, "bond_lengths_ang": {"H": [1.09, 1.09, 1.1], "C": [1.5]}, "height_over_the_clean_face's_outermost_heavy_atom_ang": 3.7, "binding_energy_eV": {"r²SCAN": 284.54, "RPBE": 284.58, "PBEsol": 284.52}, "shifts": [{"from": "free Ru(dmbd)(CO)3's C bonded to 3 H and C", "eV": {"r²SCAN": -1.46, "RPBE": -1.56, "PBEsol": -1.48}, "initial-state_part_in_r²SCAN_eV": 0.36, "final-state_part_in_r²SCAN_eV": -1.82}], "in_r²SCAN": {"bader_charge_without_and_with_the_hole_e": [0.05, -1.14], "species'_gain_of_bader_electrons_with_the_hole": 0.68, "correction_for_the_hole's_images_already_included_eV": -0.07}}, {"line": "W 4f7/2", "atom": "W9", "which_is": "surface W bonded to 10 W, and to 2 C and Ru of the species", "atoms_like_it_with_itself": 1, "bond_lengths_ang": {"W": "2.64 to 3.29", "species C": [2.25, 2.26], "species Ru": [2.51]}, "height_over_the_clean_face's_outermost_heavy_atom_ang": 0.0, "binding_energy_eV": {"r²SCAN": 31.22, "RPBE": 31.23, "PBEsol": 31.23}, "shifts": [{"from": "the substrate's own line", "eV": {"r²SCAN": -0.17, "RPBE": -0.16, "PBEsol": -0.16}, "initial-state_part_in_r²SCAN_eV": -0.13, "final-state_part_in_r²SCAN_eV": -0.04}], "in_r²SCAN": {"bader_charge_without_and_with_the_hole_e": [0.5, -0.1], "correction_for_the_hole's_images_already_included_eV": 0.0}}, {"line": "W 4f7/2", "atom": "W10", "which_is": "surface W bonded to 10 W, and to C and O of the species", "atoms_like_it_with_itself": 4, "bond_lengths_ang": {"W": "2.68 to 3.22", "species C": [2.36], "species O": [2.43]}, "height_over_the_clean_face's_outermost_heavy_atom_ang": 0.1, "binding_energy_eV": {"r²SCAN": 31.38, "RPBE": 31.38, "PBEsol": 31.39}, "shifts": [{"from": "the substrate's own line", "eV": {"r²SCAN": -0.01, "RPBE": -0.01, "PBEsol": 0.0}, "initial-state_part_in_r²SCAN_eV": 0.17, "final-state_part_in_r²SCAN_eV": -0.18}], "in_r²SCAN": {"bader_charge_without_and_with_the_hole_e": [0.22, -0.34], "range_of_the_like_atoms'_initial-state_shifts_from_this_one_eV": [-0.11, 0.23], "correction_for_the_hole's_images_already_included_eV": 0.0}}, {"line": "W 4f7/2", "atom": "W11", "which_is": "surface W bonded to 10 W, and to C of the species", "atoms_like_it_with_itself": 3, "bond_lengths_ang": {"W": "2.68 to 3.18", "species C": [1.96]}, "height_over_the_clean_face's_outermost_heavy_atom_ang": 0.0, "binding_energy_eV": {"r²SCAN": 31.17, "RPBE": 31.17, "PBEsol": 31.18}, "shifts": [{"from": "the substrate's own line", "eV": {"r²SCAN": -0.23, "RPBE": -0.22, "PBEsol": -0.22}, "initial-state_part_in_r²SCAN_eV": -0.19, "final-state_part_in_r²SCAN_eV": -0.04}], "in_r²SCAN": {"bader_charge_without_and_with_the_hole_e": [0.36, -0.25], "range_of_the_like_atoms'_initial-state_shifts_from_this_one_eV": [-0.12, 0.07], "correction_for_the_hole's_images_already_included_eV": 0.0}}, {"line": "W 4f7/2", "atom": "W12", "which_is": "surface W bonded to 10 W, and to Ru of the species", "atoms_like_it_with_itself": 1, "bond_lengths_ang": {"W": "2.69 to 3.29", "species Ru": [2.72]}, "height_over_the_clean_face's_outermost_heavy_atom_ang": 0.1, "binding_energy_eV": {"r²SCAN": 31.43, "RPBE": 31.42, "PBEsol": 31.43}, "shifts": [{"from": "the substrate's own line", "eV": {"r²SCAN": 0.04, "RPBE": 0.03, "PBEsol": 0.04}, "initial-state_part_in_r²SCAN_eV": 0.16, "final-state_part_in_r²SCAN_eV": -0.12}], "in_r²SCAN": {"bader_charge_without_and_with_the_hole_e": [0.13, -0.47], "correction_for_the_hole's_images_already_included_eV": 0.0}}], "agreement_of_the_functionals": {"shifts_whose_sign_they_agree_on": 10, "shifts_whose_sign_they_disagree_on": 0, "other_shifts_within_0.1_eV_of_zero_in_one_or_more": 2, "their_mean_span": "0.13 eV, or 7% of the shifts' mean size"}, "clean_face's_top_atoms'_binding_energies_in_r²SCAN_eV": ["W bonded to 10 W, 0.0 Å deep: 31.16", "W bonded to 14 W, 2.2 Å deep: 31.40"], "structure": {"about": "In Å, with z along the outward normal. The atoms with lines are numbered, and the rest of the species and the slab's nearest atoms follow.", "cell_ang": [[10.951, 0.0, 0.0], [-3.65, 10.325, 0.0], [0.0, 0.0, 23.0]], "atoms": ["Ru1 0.00 0.00 0.00", "O2 -3.31 0.01 -0.27", "C3 1.34 4.95 -0.69", "O4 0.54 -3.08 0.05", "C5 -1.99 0.11 -0.69", "C6 0.34 -0.82 2.02", "C7 -0.56 0.27 2.13", "C8 -0.99 2.74 1.66", "W9 -0.76 -1.18 -2.08", "W10 3.08 4.01 -1.99", "W11 0.26 4.04 -2.05", "W12 1.20 1.46 -1.96", "C 1.20 1.59 1.06", "C -0.10 1.53 1.63", "C -1.94 0.07 2.66", "H 1.49 2.54 0.62", "H 2.03 1.03 1.47", "H -0.58 3.54 1.03", "H -2.01 2.53 1.32", "H -1.05 3.11 2.69", "H -2.68 0.70 2.17", "H -1.95 0.32 3.73", "H -2.25 -0.97 2.56", "H -0.04 -1.81 2.21", "H 1.41 -0.70 2.19", "O 2.39 5.40 -0.12", "C 0.71 -1.88 -0.52", "W 0.25 -3.70 -1.88", "W -1.49 1.54 -2.09", "W -3.40 -1.18 -2.01", "W 2.06 -1.13 -1.96", "W 2.08 6.65 -2.02", "W -4.31 1.41 -1.93", "W -1.59 -2.47 -4.24", "W 1.17 5.33 -4.22", "W 3.90 5.29 -4.20", "W 3.94 1.45 -2.06", "W 5.79 3.99 -2.05", "W 0.27 0.16 -4.20", "W -0.64 6.61 -2.03", "W 2.08 2.75 -4.20", "W -0.65 2.74 -4.29", "W -2.49 4.05 -2.05", "W -2.50 0.14 -4.22", "W -2.47 -3.74 -2.11", "W 4.83 2.72 -4.20", "W -1.59 5.33 -4.20", "W 1.15 -2.43 -4.20", "W 3.00 0.18 -4.22", "W 1.13 9.17 -2.05"]}, "run_times": ["the ground state of a slab in VASP, in PBEsol and then RPBE and then r²SCAN (87 atoms): 4,098 s on 16 vCPUs (Intel Xeon).", "a core hole of a slab in VASP, in PBEsol and then RPBE and then r²SCAN, 12 runs (87 atoms): 2,621 to 10,767 s each on 16 vCPUs (AMD EPYC, Intel Xeon)."]}